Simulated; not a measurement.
{"formula": "Sr3NiIn3", "space_group": "C2/m", "property": "orbital make-up of the electronic states", "method": {"name": "r²SCAN, with Löwdin's projections of the states", "program": "our DFT code", "known_error": "In our tests on 61 crystals, our DFT code and VASP agreed within 0.05 eV on a centre and 1 point on a share nine times in ten, but another choice of orbitals often changes a share by 10 to 60% of itself, and typically moves a centre by 0.1 eV, or by 0.3 for an early metal's d and 0.7 for a metal's p."}, "notes": ["Our DFT code projects the states on free atoms' orbitals, made orthogonal by Löwdin's method, and our own script averages over energy, so counts and shares are approximate.", "A shell's centre is the mean energy of the middle 80% of its filled states, over all its element's atoms, and its marks are the means around their 10% and 90% points. Its count includes its share of the bonds, so a formally empty shell has one too.", "Energies are from the Fermi level, and states are counted down to −12 eV, or −17 for In 5s and In 5p. A shell may have gaps between its marks, so its centre is a mean and needn't be a level. Weight in a distant band can pull a mark far out, and the centre too.", "Densities of states are of both spins, and are converged to about 5%, except beside narrow peaks and in dips. Those at the Fermi level are averaged over about 0.1 eV, so beside a steep edge they take in its tail.", "The rest of the states lies in shells that aren't named, such as most elements' outer s, or in no orbital, as between the atoms. Most metals' empty p shells aren't projected on, so their neighbours' counts and shares take in part of that weight.", "The empty d shell of Sr is projected on for the shares, and not for the counts.", "The d shell of Sr is wide enough to take in part of the neighbours' states, so its weight at the Fermi level can be too high.", "These states are calculated without spin–orbit coupling, which would split In 5p."], "values": {"filled_shells": {"Ni 3d": {"electrons_per_atom": 9.0, "centre_eV": -1.39, "lower_mark_eV": -2.0, "upper_mark_eV": -0.8}, "In 5s": {"electrons_per_atom": 1.5, "centre_eV": -5.3, "lower_mark_eV": -7.0, "upper_mark_eV": -2.4}, "In 5p": {"electrons_per_atom": 2.7, "centre_eV": -1.57, "lower_mark_eV": -4.3, "upper_mark_eV": -0.3}}, "states_at_the_fermi_level_per_eV_per_atom": 0.58, "mean_states_per_eV_per_atom_in_ranges_from_the_fermi_level": {"−1.5 to 0 eV": 1.08, "−0.3 to 0 eV": 0.61, "0 to 0.3 eV": 0.65, "0 to 1.5 eV": 0.64}, "shares_at_the_fermi_level_percent": {"In 5p": 45, "Sr 4d": 32, "Ni 3d": 13, "In 5s": 3, "the rest": 7}, "states_at_the_fermi_level_per_eV_per_atom_of_its_element": {"Sr 4d": 0.43, "Ni 3d": 0.53, "In 5s": 0.035, "In 5p": 0.61}}, "structure": {"cell": {"a": 12.418, "b": 4.352, "c": 16.681, "beta": 108.19}, "sites": [["Sr", "4i", 0.0152, 0, 0.3915], ["Sr", "4i", 0.1121, 0, 0.9196], ["Sr", "4i", 0.2456, 0, 0.242], ["Ni", "4i", 0.2866, 0, 0.6157], ["In", "4i", 0.3121, 0, 0.4586], ["In", "4i", 0.3926, 0, 0.92], ["In", "4i", 0.464, 0, 0.7576]], "relaxed_in": "r²SCAN", "starting_structure": "a calculated one from the Alexandria database"}, "ground_state": {"method": "r²SCAN", "program": "our DFT code", "energy_above_hull_meV_per_atom": 64, "magnetic_order": "none"}, "notes_on_the_results": {"notes": ["Within 1.5 eV of the Fermi level the density of states, per eV and atom and averaged over about 0.1 eV, is highest (2.11) at −1.30 eV. It stays above half of that from −1.78 to −1.07 eV, which reaches beyond those 1.5 eV. Within 1.5 eV of the Fermi level it is lowest (0.51) at +0.75 eV."]}, "run_times": {"this_property": ["Our DFT code, r²SCAN single point with density of states, 2 runs (14 atoms, 9×9×9 k-mesh, 16×16×16 k-mesh for the density of states): 4.3 to 9.0 min each on 16 vCPUs.", "Of these, the runs added for the analysis of the shells (methods run: r²SCAN) used 68 vCPU-minutes.", "Of these, the runs added for the analysis of the Fermi level (methods run: r²SCAN) used 2.4 vCPU-hours.", "A calculation may also rest on runs that weren't added for it."]}}